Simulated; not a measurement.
{"formula": "Mg7Ga2Al2", "space_group": "P-1", "property": "plasma frequency and Fermi velocity", "method": {"name": "r²SCAN", "program": "The DFT code and BoltzTraP2 26.3.1", "known_error": "In our tests on 28 metals, its plasma frequencies missed the measured ones by 13% in the median and were mostly too high, most of all in the magnets Fe and FeSn, at 1.7 and 2.6 times the measured."}, "notes": ["BoltzTraP2 interpolated the bands from 10247 irreducible k-points. The sums over the Fermi surface are at 300 K, without spin–orbit coupling. The plasma frequency is Drude's, unscreened. All electrons are taken to have one mean free path λ, which isn't calculated. Correlations that make electrons heavier are left out."], "structure": {"cell": {"a": 5.685, "b": 6.253, "c": 7.074, "alpha": 92.61, "beta": 101.85, "gamma": 110.78}, "sites": [["Mg", "1a", 0, 0, 0], ["Mg", "2i", 0.1225, 0.6503, 0.3599], ["Mg", "2i", 0.421, 0.979, 0.7486], ["Mg", "2i", 0.4724, 0.5057, 0.7502], ["Ga", "2i", 0.2106, 0.6541, 0.9819], ["Al", "2i", 0.1644, 0.1546, 0.4181]], "relaxed_in": "r²SCAN", "starting_structure": "a calculated one from the Alexandria database"}, "values": {"plasma_frequency_eV": 5.13, "rms_fermi_velocity_1e5_m_per_s": 7.81, "resistivity_times_mean_free_path_1e-16_ohm_m2": 15.5, "lowest_plasma_frequency_eV": 4.73, "highest_plasma_frequency_eV": 5.61, "resistivity_times_mean_free_path_along_best_axis_1e-16_ohm_m2": 13.6, "resistivity_times_mean_free_path_along_worst_axis_1e-16_ohm_m2": 17.1}, "ground_state": {"method": "r²SCAN", "program": "dft", "energy_above_hull_meV_per_atom": 84, "magnetic_order": "none"}, "notes_on_the_results": {"notes": ["The plasma frequency is 5.61 eV at 23° from [1−11], 5.00 at 22° from c and 4.73 at 9° from [110], with a root mean square of 5.13. On their own k-mesh, these sums have 0.34 states per eV and atom at the Fermi level.", "The resistivity times λ is 13.6 × 10⁻¹⁶ Ω m² at 22° from [1−11], 16.5 at 9° from [011] and 17.1 at 13° from [110], with a harmonic mean of 15.5."]}, "run_times": {"this_property": ["r²SCAN single point with band energies, 14 runs (11 atoms, 210 k-points): from 10 s (bands at 320 k-points) to 2.6 min (bands at 2,049 k-points) on 16 vCPUs, summing to 9.1 min.", "BoltzTraP2, band interpolation and Boltzmann transport, 3 runs (11 atoms, 7 bands): from 5 s (170 irreducible k-points) to 11 s (1,250 irreducible k-points) on 4 vCPUs (AMD EPYC), summing to 22 s.", "BoltzTraP2, band interpolation and Boltzmann transport, 2 runs (11 atoms, 7 bands): 24 s (3,650 irreducible k-points) and 4.2 min (10,247 irreducible k-points) on 32 vCPUs (AMD EPYC).", "Together these used 4.9 vCPU-hours."]}}